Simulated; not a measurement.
{"formula": "AgAm2Cl8", "space_group": "C2/m", "property": "band gap", "method": {"name": "HSE06, without phonons or spin–orbit coupling", "program": "our DFT code", "known_error": "We have no test on such magnets, and in our tests on four magnetic dioxides of actinides HSE06 missed the measured gap by 0.3 eV on average."}, "notes": ["The least direct gap is taken within one spin.", "With americium this gap may depend on the code: in our one test, of its diiodide, VASP's was 0.4 eV narrower than our DFT code's.", "HSE06's band edges were sought on its k-mesh, at points where the ground state's bands lie at or near their edges, and where its own levels pointed to a narrower gap. So a place that symmetry doesn't fix is usually taken from those bands, and is only rough.", "HSE06 with spin–orbit coupling isn't set up here for magnets.", "Spin–orbit coupling, which is left out, splits a partly filled f shell, and may change this gap markedly.", "Coordinates of k are in the reciprocal axes of the conventional cell.", "The remaining notes are on the crystal's structure and ground state.", "Nearly all the compounds of Am from which the hull is built are copies of like elements' compounds, so a missing competing phase is likelier than usual.", "A partly filled 5f shell has several states in r²SCAN, and a calculation can end in one that is up to 0.1 eV per atom above the lowest, with another gap and another ranking of the magnetic orders. In our tests against measurement, r²SCAN bound trivalent americium too weakly, by about 0.8 eV for each Am atom, and tetravalent by 0.4. So it can make americium divalent where it really isn't.", "The ground state's moments on americium are the spins alone, without the orbital moments that spin–orbit coupling brings. In trivalent americium, the usual kind, the orbital moment cancels the spin, so americium may really have no moment.", "r²SCAN puts the filled 5f levels of americium too high and the empty ones too low, which can close a gap, and then makes its magnetic order unreliable.", "Without a U, r²SCAN+rVV10 can turn an insulating oxide or halide with moments into a metal.", "r²SCAN+rVV10 can give a metal moments that are too large, or that the real one lacks, and can choose the wrong order."], "caution": "The crystal's structure or ground state is in some doubt; see the notes after the results.", "values": {"band_gap_eV": 0.96, "gap_type": "indirect", "valence_top_at": "Γ", "conduction_bottom_at": "zone-boundary point k = (0.5, 0.5, 0)", "least_direct_gap_eV": 1.09, "least_direct_gap_at": "near k = (0.11, 0.44, 0.44)", "band_gap_with_spin_orbit_eV": null}, "structure": {"cell": {"a": 17.318, "b": 3.992, "c": 7.607, "beta": 81.56}, "sites": [["Ag", "2a", 0, 0, 0], ["Am", "4i", 0.3158, 0, 0.7184], ["Cl", "4i", 0.0974, 0, 0.4552], ["Cl", "4i", 0.1725, 0, 0.0161], ["Cl", "4i", 0.2946, 0, 0.3393], ["Cl", "4i", 0.4835, 0, 0.8005]], "relaxed_in": "r²SCAN+rVV10", "starting_structure": "a guess, made by putting other elements into another crystal's structure, with its cell estimated from like compounds, by learned potentials and a fit to DFT's volumes"}, "ground_state": {"method": "r²SCAN+rVV10", "program": "our DFT code", "energy_above_hull_meV_per_atom": 28, "band_gap_eV": 0.0, "band_gap_with_spin_orbit_eV": 0.0, "magnetic_order": "ferrimagnetic", "kind_of_order_is_decided_in_this_method": false}, "notes_on_the_results": {"notes": ["Both edges belong to the majority spin.", "The structure was relaxed as a metal's, since r²SCAN+rVV10 leaves it no gap.", "The remaining notes are on the crystal's structure and ground state.", "The crystal's relaxation moved far from the starting structure.", "The crystal's strongest bonds, judged by their lengths, formed layers before its relaxation, and now form a three-dimensional network.", "The magnetic order is undecided, since the lowest states are too close to rank with confidence.", "Spin–orbit coupling takes the ground state's density of states at the Fermi level from 0.40 to 0.92 per eV per atom. So large a change may come from a sharp peak, and is then unreliable."]}, "run_times": {"this_property": ["Our DFT code, HSE06 single point with band energies (11 atoms, 80 k-points, bands at 8 k-points, spin-polarised): 21 min on 16 vCPUs (Intel Xeon).", "Our DFT code, HSE06 single point with band energies (11 atoms, 80 k-points, bands at 8 k-points, spin-polarised): 7.1 min on 32 vCPUs (Intel Xeon).", "Our DFT code, PBEsol+U single point, 3 runs (11 atoms, 10 k-points, spin-polarised): 19 to 47 s each on 4 vCPUs (Intel Xeon), summing to 87 s.", "Our DFT code, PBEsol+U search for the lowest filling of the orbitals (11 atoms, 10 k-points, spin-polarised, light settings): 51 s on 4 vCPUs (Intel Xeon).", "Together these used 9.5 vCPU-hours."]}}